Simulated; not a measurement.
{"formula": "MgRh4Zn3", "space_group": "R-3m", "property": "optical response and colour of a metal", "method": {"name": "r²SCAN", "program": "dft", "known_error": "In our tests on 21 metals, its reflectance near 633 nm missed the measured one by 4 percentage points in the median, but by 19 to 28 in copper, TiN and AuAl₂, and in an earlier test by 38 in VN."}, "notes": ["The spectrum is that of independent particles, without local fields or spin–orbit coupling. The free electrons' damping isn't calculated, but taken as 0.1 eV. The transitions between bands are smeared by 0.1 eV, and their lifetimes, which would smooth peaks and dips, are left out.", "A reflectance is a flat surface's at normal incidence, and the colour is that of its mirror reflection in daylight. They and ε are means over polarisations. The film is free-standing and has that mean ε, and the sunlight is AM1.5G. The sphere is far smaller than the wavelength, and a value for a range is a mean over photon energy. The dip is the lowest clear local minimum from 390 to 750 nm, and its place is only rough.", "The lowest plasmon is taken as the first energy at which ε₁ rises through zero with an ε₂ under 2, or under 5 if that zero is sharp. The strongest peak of energy loss can lie far higher. Over 8 eV ε₁ often grazes zero, so the plasmon can be many eV wide, and another zero could have counted. Its energy hasn't been tested against measurement."], "values": {"unscreened_plasma_energy_of_free_electrons_eV": 6.37, "least_unscreened_plasma_energy_over_polarisations_eV": 6.22, "polarisation_of_plasmon_and_onset": "none, as they are those of the mean ε", "lowest_plasmon_eV": 15.97, "interband_onset_eV": null, "reflectance_percent": {"450 nm": 51, "550 nm": 45, "633 nm": 48, "650 nm": 50}, "permittivity_at_633_nm": {"ε1": -2.4, "ε2": 9.8}, "dip_in_reflectance": {"wavelength_nm": 570, "reflectance_percent": 45}, "interband_ε2": {"0.5 eV": 43, "0.75 eV": 24, "1 eV": 17, "1.25 eV": 11, "1.5 eV": 8.5, "2 eV": 9.6, "3 eV": 11, "5 eV": 4.9}, "plasmonic_quality_−ε1/ε2_at_633_nm": 0.25, "colour_CIELAB": {"L*": 74, "a*": 2, "b*": -5, "C*": 5}, "sunlight_absorbed_by_an_opaque_piece_percent": 34, "daylight_through_a_10_nm_film_percent": 35, "width_of_hyperbolic_range_eV": 0.0, "absorption_of_a_small_sphere_in_water_um2_per_um3": {"400 to 700 nm": 22, "700 to 1350 nm": 6.1}, "mean_interband_ε2_from_800_to_2500_nm": 18}, "structure": {"cell": {"a": 4.255, "c": 20.833}, "sites": [["Mg", "3a", 0, 0, 0], ["Rh", "6c", 0, 0, 0.1274], ["Rh", "6c", 0, 0, 0.3773], ["Zn", "3b", 0, 0, 0.5], ["Zn", "6c", 0, 0, 0.2512]], "relaxed_in": "r²SCAN", "starting_structure": "a calculated one from the Alexandria database"}, "ground_state": {"method": "r²SCAN", "program": "dft", "energy_above_hull_meV_per_atom": 1, "magnetic_order": "none"}, "notes_on_the_results": {"notes": ["The free electrons' plasma energy is 6.37 eV (6.4 across c and 6.2 along c). The mean ε₁ first rises through zero at 2.18 eV, but with an ε₂ of 12 that is too damped to count as a plasmon. The lowest zero that is sharp, or has little loss, is the plasmon at 15.97 eV.", "Up to 8 eV, the mean ε₂ of the transitions between bands has local peaks of 14 at 2.5 eV and 7.8 at 5.4 eV. It is already over 1 at 0.3 eV, the lowest energy that is looked at, so no onset is given. A clear window, in which it stays under 1 just above the plasmon, is looked for only where the plasmon lies under 5 eV.", "Between 0.5 and 5 eV, a small sphere of it in water absorbs with its most prominent peak at 4.34 eV, where its cross-section for each volume is 71 μm² per μm³ and ε is −0.93 + 5.3i. The sphere's plasmon needs ε₁ near −3.5 and a small ε₂.", "From 4.56 eV to 4.62 eV, ε₁ is negative for one polarisation and positive for another. But to count as hyperbolic it has to be larger in size than ε₂ in both, and no such range is 0.05 eV wide. Within that stretch it comes nearest at 4.59 eV, where ε is −0.15 + 4.8i across c and 0.14 + 4.8i along c."]}, "run_times": {"this_property": ["r²SCAN single point with independent-particle optics (8 atoms, 500 k-points, 114 bands, k·p interpolation between the k-points): 84 s on 4 vCPUs (AMD EPYC)."]}}